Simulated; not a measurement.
{"property": "formation energy and charge levels of a defect in a 2D semiconductor or insulator", "host": "monolayer PdSe₂ (pentagonal)", "formula": "PdSe2", "defect": "the atoms of OH on a site of Se", "symbol": "OH_Se", "series": ["Groups on a site of Se, in monolayer PdSe₂, with what is put in changing", "Monolayers with OH on the site of an anion, with the host changing"], "method": "Plane-wave PAW DFT in our DFT code, on a free-standing monolayer that repeats only in its plane, with no symmetry and no vibrations. r²SCAN+rVV10 made 92 rough relaxations in a cell of 48 sites at one k-point, from different sites, remade bonds, random moves and net spins, and from the lowest neutral shapes among 120 relaxations in the learned potential PET-MAD and in another. r²SCAN+rVV10 relaxed the lowest few at each charge in the main cell of 72 sites at Γ, and HSE06, which has no dispersion here, relaxed the lowest few of those, and each charge's shape at the next. r²SCAN+rVV10 also tried HSE06's lowest. rev-vdW-DF2 relaxed only r²SCAN+rVV10's lowest, or failing that HSE06's. Each of these three functionals has its own lattice, which is held. Forces were brought under 0.025 eV/Å. The charges from −2 to +2 were tried. The screened hybrid is a single point on HSE06's structure. It is r²SCAN with a share of exact exchange that follows the sheet's calculated screening, from 7% at short range to 100% at long range. Spin–orbit coupling is only in the values that name it, which are single points with any moment along the normal. Each listed charge's lowest state in the main cell was tested by our DFT code's search for lower electronic states. A charged cell is corrected to a lone defect by our own form of the dielectric-slab correction (after Komsa and others, Phys. Rev. X 4, 031044), with r²SCAN+rVV10's static polarisabilities and the far atoms' potentials.", "lab_check_and_known_error": "This kind missed its lab check for levels, sites and ionisation energies, and passed it for the type of doping. The levels were measured by tunnelling in Mo and W dichalcogenides on substrates, while these sheets are free, and are themselves uncertain by 0.1 to 0.35 eV. With spin–orbit shifts added, HSE06's one-electron levels missed 21 measured depths by 0.30 eV on average (14% of the gap, against a mark of 10%), mostly by being shallower, and ordered 87% of clearly different pairs rightly. Its charge transition levels missed 12 by 0.29 eV (15%), the screened hybrid's by 0.27 (14%), and both ordered only 55% rightly. HSE06 had the measured type of doping in 24 of 26 cases, and the site, shape or spin in 10 of 14, some of them measured on thicker crystals, and two hosts' ionisation energies missed by 3% on average. Before doubtful measurements were set aside those were 25 of 29, 10 of 15 and, for three hosts, 6%. No formation energy was checked against a measurement. In r²SCAN+rVV10, and mostly in Mo and W dichalcogenides, a cell about twice as large moved formation energies and levels by 0.02 eV on average (under 1% of the mean energy or gap), though a shallow carrier's can move by 0.2. In that functional VASP repeated 49 formation energies to 0.02 eV on average (0.7% of their mean size), and 99 levels to under 0.01 eV (0.3% of the gap). In 59 cases from across this kind, a search with three times the starts found an HSE06 state that was over 0.1 eV lower (4% of a typical gap) at 10 of 195 charges, by up to 0.85 eV, though at none in a Mo or W dichalcogenide.", "definitions": "A defect counts as named while its guests stay near their sites and no other atom leaves its own by most of a bond. Other defects of the same atoms, such as swaps, weren't searched in full. Charge transition levels are thermodynamic, between the lowest shapes and spins found at each charge, and include the weakly screened energy of charging a sheet in vacuum. Of the band gaps, only the screened hybrid's and G₀W₀'s have that energy too, so a level just beyond another method's edge (a negative depth) can be inside a free sheet's gap. The screened hybrid's depths can be a few tenths of an eV too large, as its gap is mostly wider than G₀W₀'s and lacks spin–orbit coupling. A substrate or a dielectric would narrow the gap, and make donors and acceptors shallower. A carrier spreads over the cell if its mean weight on the outer half of the atoms is over 60% of that on all. A charge that is only such a carrier isn't counted, and a method that doesn't hold a charge has no value for its levels. A defect that is positive at mid-gap acts as a donor, and one that is negative as an acceptor, while a neutral one may still be a deep trap. There two charges are given where a level lies within 0.1 eV, and a neutral defect's spread carrier counts as given up. The screening length is 2π times the in-plane polarisability. One-electron levels are Kohn–Sham eigenvalues above that method's valence band, aligned by the far atoms with no charge correction. They're among the ten bands on either side of the last filled one, less those that spread over the cell. Without spin or spin–orbit coupling each holds two electrons. HSE06's solid reservoirs have r²SCAN+rVV10's cells, which are scaled to its own minimum unless they hold layers, chains or molecules. In a limit that is rich in one of the host's elements, the monolayer sets the other's, and no further compound is considered. A method in which the monolayer is unstable against its elements has no such limits. Heights count from the bent sheet, and nearest atoms are in Å from the defect's middle, with z along the normal. Moments are Hirshfeld's. A small v is a vacancy.", "notes": ["HSE06 suits metals poorly, so its formation energies that rest on metallic Pd are less sure, though the levels don't rest on that. In HSE06, r²SCAN+rVV10 and rev-vdW-DF2 that metal has a cohesion of about 3.0, 4.4 and 4.0 eV an atom.", "At the charge +2, r²SCAN+rVV10 didn't hold a further hole at the defect.", "At the charge -2, r²SCAN+rVV10 didn't hold a further electron at the defect."], "host_values": {"lattice_constants_Å": {"HSE06": [5.681, 5.846], "r²SCAN+rVV10": [5.642, 5.846], "rev-vdW-DF2": [5.678, 5.882]}, "bonds_in_HSE06_Å": {"Se–Se": [2.37], "Pd–Se": [2.43, 2.44]}, "band_gap_eV": {"HSE06": 2.21, "screened hybrid": 2.8, "r²SCAN+rVV10": 1.61, "rev-vdW-DF2": 1.39, "r²SCAN+rVV10 with spin–orbit coupling": 1.6, "G₀W₀ from r²SCAN, on HSE06's structure": 2.54}, "valence_band_from_the_vacuum_eV": {"HSE06": -5.97, "screened hybrid": -6.3, "r²SCAN+rVV10": -5.61, "rev-vdW-DF2": -5.6, "r²SCAN+rVV10 with spin–orbit coupling": -5.61}, "static_screening_length_in_r²SCAN+rVV10_Å": 28.5, "formation_energy_eV_per_formula_unit": {"HSE06": -1.3, "r²SCAN+rVV10": -0.51, "rev-vdW-DF2": -0.38}}, "formation_energy_when_neutral_eV": {"from O₂ gas, H₂ gas and solid Se (P3_121)": {"HSE06": -0.1, "r²SCAN+rVV10": -0.48, "rev-vdW-DF2": -0.5}, "on the two limits": "They are lower bounds, since a guest's own compounds with the host's elements may form first, which can raise them by several eV.", "Se-rich, with O from O₂ gas and H from H₂ gas": {"HSE06": -0.1, "r²SCAN+rVV10": -0.48, "rev-vdW-DF2": -0.5}, "Pd-rich, with O from O₂ gas and H from H₂ gas": {"HSE06": -0.75, "r²SCAN+rVV10": -0.74, "rev-vdW-DF2": -0.69}}, "charge_with_the_Fermi_level_at_mid_gap": {"HSE06": "0", "screened hybrid": "0", "r²SCAN+rVV10": "0", "rev-vdW-DF2": "0"}, "charges_stable_within_the_gap": {"HSE06": [1, 0, -1], "screened hybrid": [1, 0, -1]}, "charge_transition_levels": [{"transition": "(+1/0)", "from_the_vacuum_eV": {"HSE06": -5.68, "screened hybrid": -5.8, "r²SCAN+rVV10": -5.73, "rev-vdW-DF2": -5.7, "r²SCAN+rVV10 with spin–orbit coupling": -5.73}, "above_the_valence_band_eV": {"HSE06": 0.29, "screened hybrid": 0.5, "r²SCAN+rVV10": -0.11, "rev-vdW-DF2": -0.1, "r²SCAN+rVV10 with spin–orbit coupling": -0.12}, "below_the_conduction_band_eV": {"HSE06": 1.92, "screened hybrid": 2.3, "r²SCAN+rVV10": 1.72, "rev-vdW-DF2": 1.49, "r²SCAN+rVV10 with spin–orbit coupling": 1.73}}, {"transition": "(0/-1)", "from_the_vacuum_eV": {"HSE06": -4.6, "screened hybrid": -4.63, "r²SCAN+rVV10": -4.6, "rev-vdW-DF2": -4.73, "r²SCAN+rVV10 with spin–orbit coupling": -4.6}, "above_the_valence_band_eV": {"HSE06": 1.38, "screened hybrid": 1.67, "r²SCAN+rVV10": 1.01, "rev-vdW-DF2": 0.87, "r²SCAN+rVV10 with spin–orbit coupling": 1.01}, "below_the_conduction_band_eV": {"HSE06": 0.83, "screened hybrid": 1.13, "r²SCAN+rVV10": 0.6, "rev-vdW-DF2": 0.52, "r²SCAN+rVV10 with spin–orbit coupling": 0.6}}], "agreement_of_the_methods": "HSE06, r²SCAN+rVV10 and rev-vdW-DF2 agree on the sign of the formation energy from the elements, and span 0.40 eV, or 80% of the largest. HSE06, screened hybrid, r²SCAN+rVV10 and rev-vdW-DF2 agree on its charge at mid-gap. From the vacuum, the 4 functionals' (+1/0) levels span 0.12 eV, or 5% of HSE06's gap. From the vacuum, the 4 functionals' (0/-1) levels span 0.13 eV, or 6% of HSE06's gap.", "states": [{"charge": 1, "method": "HSE06", "net_spin_μB": 0, "structure": "One O lies 0.54 Å inwards and 0.07 Å sideways from a site of Se, with 1 H at 0.97 Å, 1 Se at 1.95 Å and 2 Pd at 2.31 and 2.35 Å. One H lies 0.40 Å outwards and 0.27 Å sideways from a site of Se, with 1 O at 0.97 Å.", "Bader_charges_e": ["O -1.08", "H +0.61"], "one_electron_levels_in_the_gap_eV": {"HSE06": ["1.56: empty, 52% on Se, 38% on Pd, 7% on O", "1.96: empty, 51% on Se, 45% on Pd", "2.09: empty, 55% on Se, 41% on Pd"], "r²SCAN+rVV10 with spin–orbit coupling": ["0.88 (×2): empty", "1.37 (×2): empty", "1.43 (×2): empty"]}, "charge_correction_eV": 0.67, "nearest_atoms": ["O 0.09 -0.05 0.15", "H -0.09 0.05 1.09", "Se -1.08 1.24 -0.73", "Pd 2.30 0.59 -0.11", "Pd -0.52 -2.29 -0.17", "Se 1.70 -2.96 0.60", "Se 1.78 2.79 0.76", "Pd -3.29 0.55 0.00", "Se 2.97 -1.64 -0.89", "Se -2.79 -1.69 -0.81", "Pd -0.45 3.44 0.04"], "next_states_found": [{"higher_by_eV": {"HSE06": 0.2}, "net_spin_μB": 0, "structure": "One O lies 1.26 Å inwards and 0.06 Å sideways from a site of Se, with 1 H at 0.97 Å, 1 Se at 1.97 Å and 2 Pd at 2.31 and 2.37 Å. One H lies 2.17 Å inwards and 0.27 Å sideways from a site of Se, with 1 O at 0.97 Å. The sheet bends by 0.3 Å across the cell."}]}, {"charge": 0, "method": "HSE06", "net_spin_μB": 1, "structure": "One O lies 0.42 Å inwards and 0.33 Å sideways from a site of Se, with 1 H at 0.96 Å and 2 Pd at 2.12 Å. From it, that site's other neighbours are 1 Se at 2.77 Å. One H lies 0.41 Å outwards and 0.17 Å sideways from a site of Se, with 1 O at 0.96 Å. The sheet bends by 0.2 Å across the cell.", "largest_moments_μB": ["Se 0.71", "O 0.09", "Pd 0.06"], "Bader_charges_e": ["O -1.09", "H +0.57"], "one_electron_levels_in_the_gap_eV": {"HSE06": ["1.64: down, empty, 69% on Se, 22% on Pd, 7% on O"], "r²SCAN+rVV10 with spin–orbit coupling": ["0.06: filled", "1.03: empty", "1.49: empty", "1.52: empty"]}, "nearest_atoms": ["O 0.18 -0.17 0.18", "H -0.18 0.17 1.00", "Pd -0.57 -2.13 -0.09", "Pd 2.10 0.65 -0.17", "Se -1.45 1.58 -1.21", "Se 1.61 -2.86 0.67", "Se 2.83 -1.55 -0.88", "Se 1.42 2.88 0.57", "Se -2.82 -1.45 -0.82", "Pd -3.48 0.79 -0.16", "Pd -0.74 3.67 -0.26"], "next_states_found": [{"higher_by_eV": {"HSE06": 0.24}, "net_spin_μB": 1, "structure": "One O lies 0.98 Å inwards and 0.37 Å sideways from a site of Se, with 1 H at 0.96 Å and 2 Pd at 2.11 Å. From it, that site's other neighbours are 1 Se at 2.77 Å. One H lies 1.92 Å inwards and 0.16 Å sideways from a site of Se, with 1 O at 0.96 Å. The sheet bends by 0.4 Å across the cell."}]}, {"charge": -1, "method": "HSE06", "net_spin_μB": 0, "structure": "One O lies 0.28 Å inwards and 0.44 Å sideways from a site of Se, with 1 H at 0.98 Å and 2 Pd at 2.08 Å. From it, that site's other neighbours are 1 Se at 3.14 Å. One H lies 0.68 Å inwards and 0.44 Å sideways from a site of Se, with 1 O at 0.98 Å. The sheet bends by 0.3 Å across the cell.", "Bader_charges_e": ["O -1.10", "H +0.57"], "one_electron_levels_in_the_gap_eV": {"HSE06": ["0.08 (×2): filled, 69% on Se, 30% on Pd", "0.66: filled, 68% on Se, 19% on Pd, 10% on H"], "r²SCAN+rVV10 with spin–orbit coupling": ["0.08 (×4): filled", "0.61 (×2): filled"]}, "charge_correction_eV": 0.7, "nearest_atoms": ["O 0.32 -0.30 0.28", "H -0.32 0.30 -0.16", "Pd -0.48 -2.18 -0.05", "Pd 2.16 0.53 -0.22", "Se -1.54 1.55 -1.44", "Se 1.68 -2.94 0.71", "Se -2.69 -1.46 -0.87", "Se 1.38 2.75 0.43", "Se 2.89 -1.67 -0.88", "Pd -3.48 0.74 -0.22", "Pd -0.74 3.62 -0.40"]}], "lowest_neutral_shapes_of_the_search": [{"method": "r²SCAN+rVV10, roughly, in the small cell", "above_the_lowest_eV": 0.0, "net_spin_μB": 1, "structure": "One O lies 0.45 Å inwards and 0.32 Å sideways from a site of Se, with 1 H at 0.96 Å and 2 Pd at 2.12 Å. From it, that site's other neighbours are 1 Se at 2.73 Å. One H lies 0.37 Å outwards and 0.21 Å sideways from a site of Se, with 1 O at 0.96 Å. The sheet bends by 0.2 Å across the cell."}, {"method": "r²SCAN+rVV10, roughly, in the small cell", "above_the_lowest_eV": 0.26, "net_spin_μB": 1, "structure": "One O lies 1.04 Å inwards and 0.35 Å sideways from a site of Se, with 1 H at 0.97 Å and 2 Pd at 2.12 Å. From it, that site's other neighbours are 1 Se at 2.70 Å. One H lies 2.00 Å inwards and 0.24 Å sideways from a site of Se, with 1 O at 0.97 Å. The sheet bends by 0.4 Å across the cell."}, {"method": "r²SCAN+rVV10, roughly, in the small cell", "above_the_lowest_eV": 0.96, "net_spin_μB": 1, "structure": "One O lies 0.24 Å inwards and 0.44 Å sideways from a site of Se, with 1 H at 1.00 Å, 1 Se at 1.91 Å and 1 Pd at 2.17 Å. From it, that site's other neighbours are 1 Pd at 3.02 Å. One H lies 0.13 Å inwards and 0.56 Å sideways from a site of Se, with 1 O at 1.00 Å. The sheet bends by 0.2 Å across the cell."}, {"method": "r²SCAN+rVV10, roughly, in the small cell", "above_the_lowest_eV": 1.71, "net_spin_μB": 1, "structure": "One O lies 0.80 Å inwards and 0.06 Å sideways from a site of Se, with 1 Se at 1.82 Å and 2 Pd at 2.17 and 2.30 Å. One H lies 0.64 Å beyond the sheet's outer plane of atoms, leaning from its nearest atom, with 1 Pd at 1.53 Å."}], "run_times": ["r²SCAN+rVV10 single point in our DFT code (48 atoms): 26 s on 4 vCPUs (AMD EPYC).", "r²SCAN+rVV10 rough relaxations of the search, up to eight in turn, in our DFT code, 18 runs (49 atoms): 206 to 2,253 s each on 4 vCPUs (AMD EPYC, Intel Xeon).", "relaxations with a learned potential, and not DFT (49 atoms): 15 s on one shared H100.", "relaxations with the learned potential PET-MAD, and not DFT (49 atoms): 114 s on 16 vCPUs (AMD EPYC).", "r²SCAN+rVV10 single point in our DFT code, 5 runs (72 to 73 atoms): 35 to 119 s each on 16 vCPUs (AMD EPYC, Intel Xeon).", "r²SCAN+rVV10 relaxation in our DFT code, 9 runs (73 atoms): 100 to 621 s each on 16 vCPUs (AMD EPYC, Intel Xeon).", "HSE06 single point in our DFT code (72 atoms): 16 s on one H100.", "HSE06 relaxation in our DFT code, 9 runs (73 atoms): 13 to 25 s each on one H200.", "HSE06 search for a lower electronic state in our DFT code, 3 runs (73 atoms): 34 to 46 s each on one H200.", "r²SCAN+rVV10 search for a lower electronic state in our DFT code, 3 runs (73 atoms): 391 to 591 s each on 16 vCPUs (Intel Xeon).", "screened hybrid single point in our DFT code (72 atoms): 30 s on one H200.", "screened hybrid single point with a search for a lower electronic state in our DFT code, 3 runs (73 atoms): 46 to 97 s each on one H200.", "rev-vdW-DF2 single point in our DFT code (72 atoms): 33 s on 16 vCPUs (AMD EPYC).", "rev-vdW-DF2 relaxation with a search for a lower electronic state in our DFT code, 3 runs (73 atoms): 101 to 195 s each on 16 vCPUs (AMD EPYC, Intel Xeon).", "r²SCAN+rVV10 spin–orbit single point in our DFT code (72 atoms): 17 s on one H100.", "r²SCAN+rVV10 spin–orbit single point with a search for a lower electronic state in our DFT code, 3 runs (73 atoms): 17 to 31 s each on one H200."]}